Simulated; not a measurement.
{"formula": "NaSr3BiO6", "space_group": "R-3c", "property": "lattice thermal conductivity", "of": {"temperature_K": 600}, "method": {"name": "the phonons' Boltzmann equation with three-phonon, four-phonon and isotope scattering, and wave-like tunnelling between branches, on forces from r²SCAN", "program": "The DFT code, phono3py 4.13 and FourPhonon 1.3, with our own scripts for the force constants", "known_error": "In our test of r²SCAN near 300 K on 7 crystals with such strongly damped phonons, it was typically a factor of 1.4 from the measured value, and mostly too low."}, "notes": ["The crystal is taken as perfectly ordered, and any mixing of its elements on one kind of site, as in a solid solution, would usually lower the conductivity, and greatly if their masses differ widely.", "The conductivity is a mean over directions, for the perfect lattice as it is at 0 K, whether or not that survives to this temperature.", "The force constants were fitted to the forces in 64 randomly displaced supercells, with Born charges found by perturbation theory with r²SCAN.", "The strongest bonds set the cubic forces' share, which says little of a loosely held atom.", "The carriers' medians are weighted by the heat that each mode carries, and that of the free path needn't be the product of the other two. These medians follow whichever modes still carry the heat, so more scattering can raise them.", "Branches are counted from the lowest at each wavevector.", "The phonons' mesh has 375 wavevectors, and a listed mode's share of the heat is that of all its equivalent wavevectors together. The modes nearest Γ also stand for the longer waves that the mesh misses, so their shares, and those of the lowest frequencies, depend on the mesh.", "Tunnelling between branches is in the conductivity, and is left out of the shares of the heat and of the medians.", "Wavevectors q are in the reciprocal axes of the conventional cell.", "The vibrations are calculated without spin–orbit coupling, which can shift them with such heavy atoms.", "The remaining notes are on the crystal's structure and ground state.", "The gap in r²SCAN is typically 20 to 30% too narrow, by our tests."], "caution": "Some of these results are doubtful; see the notes after them.", "structure": {"cell": {"a": 9.955, "c": 11.739}, "sites": [["Na", "6a", 0, 0, 0.25], ["Sr", "18e", 0.3501, 0, 0.25], ["Bi", "6b", 0, 0, 0], ["O", "36f", 0.0297, 0.1868, 0.397]], "relaxed_in": "r²SCAN", "starting_structure": "a calculated one from the Materials Project"}, "values": {"conductivity_W_per_m_K": 1.9, "conductivity_by_axis_W_per_m_K": {"a": 1.9, "b": 1.9, "c": 2.1}, "isotopically_pure_conductivity_W_per_m_K": 1.9, "conductivity_in_100_nm_grains_W_per_m_K": 1.7, "conductivity_by_axis_within_one_100_nm_grain_W_per_m_K": {"a": 1.6, "b": 1.6, "c": 1.8}, "frequency_below_which_heat_is_carried_in_100_nm_grains_cm-1": {"50%": 60, "90%": 168}, "percent_of_heat_by_the_lowest_three_branches_in_100_nm_grains": 71, "lattice_thermal_diffusivity_mm2_per_s": 0.75, "isochoric_heat_capacity_MJ_per_m3_K": 2.6, "heat_carriers": {"median_free_path_nm": 14, "median_speed_km_per_s": 2.7, "median_lifetime_ps": 4.7, "percent_of_heat_capacity_that_carries_half_the_heat": 0.63}, "frequency_below_which_heat_is_carried_cm-1": {"50%": 51, "90%": 140}, "percent_of_heat_by_frequency_cm-1": {"0 to 50": 49, "50 to 100": 33, "100 to 150": 8, "150 to 200": 2, "200 to 250": 1, "250 to 300": 1, "over 300": 5}, "percent_of_heat_by_branch": {"1": 22, "2": 26, "3": 28, "4": 3, "5": 2, "6": 1, "7 to 66": 17}, "modes_that_carry_the_most_heat": [{"branch": 3, "at": "q = (1/5, 0, 0)", "equivalent_wavevectors": 6, "frequency_cm-1": 38, "speed_km_per_s": 4.8, "lifetime_ps": 12, "percent_of_heat": 7.1}, {"branch": 1, "at": "q = (1/5, 0, 0)", "equivalent_wavevectors": 6, "frequency_cm-1": 21, "speed_km_per_s": 2.6, "lifetime_ps": 21, "percent_of_heat": 4.0}, {"branch": 3, "at": "q = (0, 0, 1/5)", "equivalent_wavevectors": 2, "frequency_cm-1": 31, "speed_km_per_s": 5.4, "lifetime_ps": 20, "percent_of_heat": 3.9}, {"branch": 3, "at": "q = (1/5, 0, 1/5)", "equivalent_wavevectors": 6, "frequency_cm-1": 48, "speed_km_per_s": 4.8, "lifetime_ps": 7.0, "percent_of_heat": 3.4}, {"branch": 2, "at": "q = (1/5, 0, 1/5)", "equivalent_wavevectors": 6, "frequency_cm-1": 30, "speed_km_per_s": 3.0, "lifetime_ps": 16, "percent_of_heat": 3.2}, {"branch": 2, "at": "q = (0, 1/5, 1/5)", "equivalent_wavevectors": 6, "frequency_cm-1": 30, "speed_km_per_s": 3.0, "lifetime_ps": 16, "percent_of_heat": 3.2}, {"branch": 3, "at": "q = (0, 1/5, 1/5)", "equivalent_wavevectors": 6, "frequency_cm-1": 48, "speed_km_per_s": 4.8, "lifetime_ps": 6.2, "percent_of_heat": 3.0}, {"branch": 2, "at": "q = (1/5, 0, 0)", "equivalent_wavevectors": 6, "frequency_cm-1": 23, "speed_km_per_s": 2.9, "lifetime_ps": 11, "percent_of_heat": 2.5}], "heat_capacity_weighted_anharmonic_linewidth_percent_of_frequency": 6.7, "cubic_forces_at_classical_thermal_displacements_percent_of_harmonic": 24, "four_phonon_percent_of_heat_carrying_phonons_scattering": 14, "tunnelling_percent_of_conductivity": 26}, "ground_state": {"method": "r²SCAN", "program": "dft", "energy_above_hull_meV_per_atom": 0, "magnetic_order": "none"}, "notes_on_the_results": {"notes": ["The conductivity would be 13% higher without four-phonon scattering, and unchanged in the relaxation-time approximation.", "Our own correction for the longest sound waves, which phono3py's mesh samples poorly, gives 11% of the conductivity.", "The grains' walls are taken to scatter every phonon. The conductivity in grains includes 0.50 W/(m K) of tunnelling, which was calculated again with the walls' scattering added to the modes' widths. The values by axis within one grain include tunnelling.", "Tunnelling isn't calculated again for the mean values without four-phonon scattering and with one isotope of each element, but is held at 0.50 W/(m K).", "By the fitted force constants, the lowest optical mode at Γ is 94 cm⁻¹, moving the atoms mostly perpendicular to c, with 72% of its kinetic energy on Sr and 22% on Bi; and the lowest mode of the waves that double the cell, at q = (1/2, 0, 1/2), is 63 cm⁻¹, moving the atoms mostly perpendicular to c, with 47% of its kinetic energy on Sr, 33% on Bi and 16% on O. A mode can be low because its atoms are heavy, so these shares needn't show which atom is held most loosely.", "At 600 K its phonons are strongly damped. Heat then also shifts their frequencies, which is left out, and can change the value by a third or more.", "A separate calculation of its harmonic spectrum, by frozen waves, found no imaginary mode at its own wavevectors."]}, "run_times": {"this_property": ["Drawing of randomly displaced supercells: 3 s on 4 vCPUs (AMD EPYC).", "r²SCAN single point, 66 runs: from 8 s (66 atoms, 4 k-points) to 42 s (110 atoms, 4 k-points) on 16 vCPUs, summing to 16 min.", "r²SCAN single point, 2 runs (88 atoms, 2 k-points): 25 to 27 s each on 4 vCPUs (AMD EPYC).", "r²SCAN DFPT permittivity and Born charges with their ground state (22 atoms, 54 k-points, further k-points of its own for the field's response): 17 s on 16 vCPUs (AMD EPYC).", "phono3py and FourPhonon, phonon Boltzmann transport with three-phonon scattering and randomly sampled four-phonon processes, after a fit of force constants to given forces (22 atoms, 375 three-phonon q-points): 7.4 min on 16 vCPUs (AMD EPYC).", "Together these used 6.4 vCPU-hours."]}}